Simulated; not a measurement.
{"formula": "LaCo12B6", "space_group": "R-3m", "property": "magnetic moments under pressure", "method": {"name": "r²SCAN, from cells of slightly less and more volume with the shape and atoms relaxed, at 0 K", "program": "dft", "known_error": "In our tests of r²SCAN on three strongly magnetic metals, the net moment's fall with pressure was within 12% of the measured one in two of them, but three times too small in YFe₂, and in 29 crystals whose d ln m/d ln V was 1 or more, another meta-GGA found no magnetic order in half, and typically differed by a factor of two in the rest."}, "notes": ["The remaining notes are on the crystal's structure and ground state.", "r²SCAN can give a metal moments that are too large, or that the real one lacks, and can choose the wrong order."], "values": {"log_moment_slope_with_log_volume": 1.6, "hydrostatic_bulk_modulus_GPa": 212}, "structure": {"cell": {"a": 9.422, "c": 7.408}, "sites": [["La", "3a", 0, 0, 0], ["Co", "18g", 0.3659, 0, 0.5], ["Co", "18h", 0.092, 0.908, 0.3707], ["B", "18h", 0.1468, 0.8532, 0.6245]], "relaxed_in": "r²SCAN", "starting_structure": "a calculated one from the Materials Project"}, "ground_state": {"method": "r²SCAN", "program": "dft", "energy_above_hull_meV_per_atom": 0, "magnetic_order": "ferromagnetic"}, "notes_on_the_results": {"notes": ["With 2% less and more volume (steps of 0.02 in ln V), and the shape and atoms relaxed, in the same magnetic order, the pressure changes by +4.44 and −4.02 GPa, which is a bulk modulus of 212 GPa. Each 1% of volume changes a by 0.33% and c by 0.33%.", "The integral of the spin density's size, which is 0.67 μB per atom, changes by −3.09% when squeezed and by +3.31% when stretched, so d ln m/d ln V is 1.60. The net moment changes by −0.302 and +0.333 μB per formula unit."]}, "run_times": {"this_property": ["r²SCAN relaxation in a fixed cell, 5 runs (19 atoms, 540 k-points, spin-polarised): from 27 s (1 step) to 65 s (4 steps) on 16 vCPUs (AMD EPYC), summing to 3.8 min."]}}